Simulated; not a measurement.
{"formula": "Y3Te4", "space_group": "Pbam", "property": "Bader charges", "method": {"name": "r²SCAN+rVV10, with Bader's analysis of the density", "program": "our DFT code", "known_error": "In our tests on over 100 crystals, our DFT code's and VASP's mean charges of an element differed by 0.01 e in the median, and by about 0.3 e at most, in perchlorates, where our DFT code's match a calculation with all the electrons."}, "notes": ["Sites are numbered by element in the order of the structure's list, and are given only where an element's atoms differ by 0.05 e or more.", "A Bader charge is not an oxidation state: in a salt it's usually smaller, and in an alloy it also counts how the atoms share the space.", "Our own script averages the atoms' charges, and gives any maximum of the density on a bond between two like atoms of a non-metal or metalloid to those atoms.", "Electrons between the atoms, as in an electride, count as an atom's unless the density has a maximum there.", "The values leave out spin–orbit coupling."], "structure": {"cell": {"a": 7.231, "b": 14.933, "c": 4.339}, "sites": [["Y", "2a", 0, 0, 0], ["Y", "4h", 0.0122, 0.2495, 0.5], ["Te", "4g", 0.2376, 0.6638, 0], ["Te", "4h", 0.2415, 0.916, 0.5]], "relaxed_in": "r²SCAN+rVV10", "starting_structure": "a calculated one from the Open Quantum Materials Database"}, "values": {"mean_charges_e": {"Y": 1.75, "Te": -1.31}, "charges_of_unlike_sites_e": {"Y1": 1.83, "Y2": 1.71, "Te1": -1.36, "Te2": -1.27}, "mean_basin_volumes_Å3": {"Y": 16.8, "Te": 46.0}}, "ground_state": {"method": "r²SCAN+rVV10", "program": "our DFT code", "energy_above_hull_meV_per_atom": 25, "magnetic_order": "none"}, "notes_on_the_results": {"notes": ["The remaining notes are on the crystal's structure and ground state.", "The crystal lies 25 meV per atom above another structure of this formula, one built by analogy with a form of Y₃Te₂Se₂, in space group C2/m."]}, "run_times": {"this_property": ["Our DFT code, r²SCAN+rVV10 single point with Bader charges (14 atoms, 216 k-points): 15 s on 16 vCPUs (AMD EPYC)."]}}